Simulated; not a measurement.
{"material": "amorphous SiO₂/largely crystalline HfO₂ with an oxide layer of 75% Sr and 25% La", "family": "dipole layers between amorphous silica and largely crystalline hafnia", "design": {"dopant": "La", "codopant": "Sr", "share": 75}, "added_cations_1e14_per_cm2": {"La": 1.81, "Sr": 5.44}, "method": "Learned potentials made this structure. NEP89 quenched the two films, and PET-MAD relaxed them, and then, with every mass set to 25 u, melted the middle of the stack at 5000 K, held it at 3200 K for 4.5 ps, cooled it to 1400 K in 9 ps and then to 100 K, and relaxed it. r²SCAN at 500 eV (PAW, Γ point, dipole correction) then relaxed it for up to 12 steps, towards 0.12 eV/Å. Atoms tagged 0 stayed where the potentials put them, and those tagged 2 moved as one body. The undoped stacks' and crystalline oxides' values were calculated beforehand in the DFT code, with the same PAW files. A threshold shift is the vacuum step of a blank, which is the same stack with a layer of HfO₂, less this stack's.", "check_against_measurements": "This method missed its check: for six elements, differences between mean shifts were 0.32 V off, where 0.25 was allowed and predicting no change gives 0.44. That supports a large change's direction, and not its size. The other quantities are unchecked. Measured with Sr alone, in other stacks: the most negative of five caps of unknown dose (Kirsch et al., Applied Physics Letters, 2008), whose shifts were 0.25 to 0.6 V in size (Sivasubramani et al., VLSI Symposium 2007).", "limits": "There is no silicon channel, gate metal or fixed charge, and the layer was put at the interface by hand. The potentials have no explicit long-range electrostatics. PET-MAD's energies favour large dipoles more than r²SCAN's do, so it probably exaggerates differences between layers. The slab's free faces can set its gap. The melt's height is fixed by an assumed volume for each oxide, which the added thickness mostly repeats.", "note": "This is one small glass. Its step scatters from glass to glass by 0.6 to 1.2 V, depending on the layer, so only the mean of many is a prediction. A state's shares are as the DFT code divides it among the atoms, and another division would give other shares.", "zero_of_the_shifts": "The blank only adds HfO₂ to HfO₂, which should shift nothing, yet its vacuum step lies 0.26 ± 0.05 V from that of the stack with no layer, for an unknown cause. So the zero of these shifts is unsure by about that much, and those from the blank were mostly more negative than the measured ones.", "threshold_shift_of_all_cells_V": {"mean": -1.017, "standard_error": 0.077, "cells": 128, "mean_from_the_stack_with_no_layer": -0.752}, "r2SCAN": {"vacuum_step_hafnia_less_silica_eV": -0.399, "slab_gap_eV": 4.198, "highest_filled_state_shares": {"O": 0.95, "Si": 0.0, "Hf": 0.04, "Sr": 0.0, "La": 0.0}, "lowest_empty_state_shares": {"O": 0.67, "Si": 0.24, "Hf": 0.01, "Sr": 0.05, "La": 0.04}, "threshold_shift_V": -1.604, "largest_force_left_eV_per_angstrom": 0.286, "dopants": {"La": {"effective_coordination_number": 5.9, "oxygen_bond_angstrom": 2.475, "share_of_its_oxygens_on_Si": 0.85, "share_of_its_oxygens_on_Hf": 0.15}, "Sr": {"effective_coordination_number": 4.99, "oxygen_bond_angstrom": 2.517, "share_of_its_oxygens_on_Si": 0.6, "share_of_its_oxygens_on_Hf": 0.48}}, "Si_O_Si_bridges": 41, "oxygens_on_one_Si": 14, "O_O_bonds": 0}, "structure_from_the_learned_potentials": {"cell_angstrom": [10.5, 10.5, 30.0], "elements": "O O Si O Si Si Si O O O O Si O O O O O O O Si O Si O Si O Si Si O O Si O Si O O O O O Si O O Si O Si Si O O Si O O O O Si Si O O O Si O Si O O O O O O O O Si O Si Si O Hf O O Hf O Hf O O Hf O Hf O O O O O Hf Hf O O Hf O O O O Hf O O Hf O O O O O O O Hf Hf O O O O Hf O Hf O Hf Hf O O Hf Hf Hf O O Hf O O Hf O Hf O O O O Hf O Hf O O O O O Sr O Sr Sr O Sr O Sr O O O La O Sr La O", "tags": "01110001101101101001010101101101101111000100010111111011000110001001110122111111122221211221121121211211112212212122222112221121222221112211212111111111111111111", "positions_angstrom": [[1.367, 3.552, 9.236], [0.861, 5.467, 10.987], [6.794, 5.001, 9.708], [4.511, 6.212, 12.79], [2.68, 0.043, 7.441], [1.785, 3.06, 7.739], [7.221, 2.867, 6.124], [6.221, 1.124, 13.479], [9.756, 2.416, 10.891], [1.906, 1.447, 7.672], [7.427, 1.235, 10.89], [6.16, 10.013, 13.594], [5.672, 4.278, 8.828], [8.159, 10.364, 17.249], [0.496, 8.03, 11.869], [3.459, 10.0, 8.787], [5.693, 3.495, 14.225], [0.466, 3.497, 6.814], [2.461, 7.602, 8.766], [4.262, 3.422, 15.051], [6.526, 1.433, 5.723], [6.964, 9.543, 16.48], [8.234, 2.994, 7.477], [7.567, 10.137, 10.782], [9.153, 5.465, 6.747], [4.338, 6.243, 11.219], [0.604, 1.962, 11.684], [6.089, 9.77, 6.957], [0.314, 2.481, 13.205], [8.186, 2.612, 11.236], [8.081, 5.749, 9.065], [0.127, 9.415, 11.086], [2.861, 3.41, 14.138], [5.876, 3.805, 6.337], [4.194, 4.695, 16.044], [6.661, 9.484, 12.037], [5.921, 6.019, 10.658], [1.917, 4.311, 10.569], [10.291, 7.312, 8.06], [7.688, 7.738, 7.535], [4.943, 3.433, 7.648], [0.798, 0.342, 11.584], [8.811, 6.591, 7.868], [9.366, 3.856, 6.594], [3.839, 0.305, 6.293], [3.884, 7.794, 10.802], [5.399, 0.698, 6.689], [3.376, 5.054, 10.588], [7.036, 7.925, 16.746], [7.936, 2.418, 15.243], [5.568, 10.249, 16.885], [0.175, 6.409, 12.16], [8.232, 6.865, 16.336], [5.242, 8.067, 8.747], [7.483, 3.831, 10.537], [1.92, 2.898, 11.429], [3.756, 8.474, 9.318], [8.5, 3.417, 5.205], [6.584, 8.789, 8.124], [7.977, 3.01, 12.818], [9.122, 6.034, 12.307], [1.533, 9.385, 7.144], [3.312, 3.668, 7.438], [7.314, 9.8, 9.173], [7.268, 9.647, 14.795], [0.505, 9.265, 9.537], [5.182, 1.82, 7.88], [1.534, 2.424, 14.339], [9.686, 7.575, 16.393], [6.946, 2.469, 13.978], [1.046, 8.33, 8.323], [9.026, 9.608, 11.211], [8.453, 9.629, 23.261], [4.955, 0.564, 24.788], [1.485, 6.803, 21.071], [1.568, 0.182, 19.182], [10.16, 6.52, 19.292], [0.963, 7.433, 17.395], [0.37, 8.945, 18.818], [2.578, 6.953, 18.847], [10.2, 2.564, 20.677], [10.2, 5.497, 22.979], [1.448, 4.378, 23.265], [3.203, 0.241, 22.976], [3.201, 5.488, 22.97], [10.076, 1.034, 19.102], [10.203, 0.246, 22.968], [6.811, 3.968, 18.971], [1.401, 5.351, 19.551], [6.702, 6.964, 24.361], [1.45, 0.563, 24.789], [3.288, 9.456, 19.087], [4.934, 0.154, 19.534], [1.448, 3.005, 24.739], [1.865, 0.884, 14.498], [1.19, 5.472, 17.32], [4.947, 3.006, 24.743], [8.557, 5.092, 19.218], [3.2, 2.962, 22.783], [4.844, 9.4, 21.172], [6.64, 2.833, 20.684], [8.45, 5.817, 24.795], [0.602, 3.033, 15.532], [10.291, 3.872, 19.137], [1.425, 4.07, 21.18], [4.968, 1.555, 20.991], [10.201, 8.22, 22.782], [6.701, 8.218, 22.778], [6.52, 7.99, 20.726], [10.202, 6.967, 24.367], [4.952, 5.815, 24.784], [2.194, 8.146, 16.05], [10.203, 2.97, 22.781], [8.376, 1.55, 20.904], [3.202, 6.962, 24.358], [3.202, 8.214, 22.774], [10.203, 1.713, 24.363], [6.703, 0.245, 22.971], [6.703, 1.711, 24.366], [3.303, 2.825, 20.668], [1.523, 1.618, 20.669], [8.453, 0.563, 24.789], [1.452, 9.628, 23.26], [3.202, 1.711, 24.367], [10.404, 8.06, 20.633], [4.988, 4.063, 21.145], [8.451, 8.258, 24.734], [3.143, 8.005, 20.568], [4.951, 8.256, 24.732], [8.454, 3.005, 24.736], [4.951, 4.373, 23.264], [6.703, 5.493, 22.973], [8.452, 4.38, 23.266], [4.862, 6.956, 20.389], [8.612, 9.222, 20.954], [8.168, 5.546, 17.276], [1.454, 8.257, 24.733], [4.953, 9.627, 23.26], [1.575, 0.586, 17.247], [8.283, 0.132, 19.422], [1.454, 5.816, 24.79], [1.442, 9.401, 21.084], [6.697, 2.966, 22.786], [7.696, 6.617, 20.088], [4.214, 2.09, 15.952], [4.88, 5.621, 18.423], [3.079, 4.206, 19.189], [6.389, 2.377, 17.082], [6.942, 6.961, 12.852], [4.79, 9.346, 13.99], [2.204, 3.077, 17.312], [0.832, 5.928, 13.57], [10.044, 0.698, 15.991], [7.964, 6.259, 14.852], [6.639, 1.342, 19.132], [8.466, 4.087, 21.096], [9.551, 4.605, 14.431], [3.444, 1.515, 18.976], [2.944, 6.347, 14.608], [3.369, 10.197, 15.86], [6.586, 9.324, 19.27]]}, "structure_after_r2SCAN": {"cell_angstrom": [10.5, 10.5, 30.0], "elements": "O O Si O Si Si Si O O O O Si O O O O O O O Si O Si O Si O Si Si O O Si O Si O O O O O Si O O Si O Si Si O O Si O O O O Si Si O O O Si O Si O O O O O O O O Si O Si Si O Hf O O Hf O Hf O O Hf O Hf O O O O O Hf Hf O O Hf O O O O Hf O O Hf O O O O O O O Hf Hf O O O O Hf O Hf O Hf Hf O O Hf Hf Hf O O Hf O O Hf O Hf O O O O Hf O Hf O O O O O Sr O Sr Sr O Sr O Sr O O O La O Sr La O", "tags": "01110001101101101001010101101101101111000100010111111011000110001001110122111111122221211221121121211211112212212122222112221121222221112211212111111111111111111", "positions_angstrom": [[1.367, 3.552, 9.236], [0.805, 5.429, 11.028], [6.799, 4.991, 9.734], [4.434, 6.232, 12.825], [2.68, 0.043, 7.441], [1.785, 3.06, 7.739], [7.221, 2.867, 6.124], [6.338, 1.081, 13.622], [9.779, 2.372, 10.974], [1.906, 1.447, 7.672], [7.426, 1.222, 10.889], [6.413, 9.976, 13.711], [5.672, 4.278, 8.828], [8.5, 10.354, 17.338], [0.487, 7.999, 11.887], [3.459, 10.0, 8.787], [5.455, 3.459, 13.864], [0.466, 3.497, 6.814], [2.461, 7.602, 8.766], [4.289, 3.388, 15.037], [6.526, 1.433, 5.723], [7.282, 9.563, 16.584], [8.234, 2.994, 7.477], [7.602, 10.126, 10.796], [9.153, 5.465, 6.747], [4.313, 6.239, 11.25], [0.634, 1.913, 11.755], [6.089, 9.77, 6.957], [0.356, 2.332, 13.303], [8.198, 2.59, 11.244], [8.081, 5.749, 9.065], [0.161, 9.388, 11.1], [2.751, 3.331, 14.378], [5.876, 3.805, 6.337], [4.375, 4.683, 15.995], [6.789, 9.475, 12.116], [5.907, 5.969, 10.712], [1.882, 4.306, 10.598], [10.291, 7.312, 8.06], [7.688, 7.738, 7.535], [4.943, 3.433, 7.648], [0.862, 0.297, 11.614], [8.811, 6.591, 7.868], [9.366, 3.856, 6.594], [3.839, 0.305, 6.293], [3.892, 7.798, 10.8], [5.399, 0.698, 6.689], [3.338, 5.064, 10.607], [7.316, 7.943, 16.85], [7.668, 2.866, 15.251], [5.888, 10.259, 17.022], [0.098, 6.376, 12.203], [8.541, 6.908, 16.449], [5.242, 8.067, 8.747], [7.527, 3.793, 10.484], [1.902, 2.898, 11.464], [3.756, 8.474, 9.318], [8.5, 3.417, 5.205], [6.584, 8.789, 8.124], [7.955, 2.998, 12.809], [9.035, 6.071, 12.278], [1.533, 9.385, 7.144], [3.312, 3.668, 7.438], [7.314, 9.8, 9.173], [7.564, 9.687, 14.897], [0.505, 9.265, 9.537], [5.182, 1.82, 7.88], [1.485, 2.244, 14.514], [9.965, 7.7, 16.53], [6.827, 2.578, 13.931], [1.046, 8.33, 8.323], [9.076, 9.64, 11.174], [8.848, 9.511, 23.384], [5.35, 0.446, 24.911], [1.871, 6.703, 21.186], [1.971, 0.092, 19.347], [10.58, 6.443, 19.36], [1.258, 7.32, 17.567], [0.696, 8.891, 18.939], [2.919, 6.871, 18.936], [10.581, 2.472, 20.805], [10.596, 5.379, 23.103], [1.844, 4.26, 23.388], [3.598, 0.123, 23.1], [3.597, 5.37, 23.093], [10.489, 0.949, 19.3], [10.598, 0.128, 23.092], [7.184, 3.93, 19.079], [1.78, 5.246, 19.702], [7.098, 6.846, 24.485], [1.846, 0.445, 24.912], [3.682, 9.359, 19.234], [5.332, 0.062, 19.672], [1.844, 2.887, 24.862], [1.971, 0.737, 14.629], [1.526, 5.411, 17.302], [5.343, 2.888, 24.866], [8.93, 5.026, 19.334], [3.596, 2.844, 22.906], [5.24, 9.276, 21.296], [7.028, 2.758, 20.801], [8.845, 5.698, 24.918], [0.527, 2.791, 15.698], [10.685, 3.805, 19.253], [1.825, 3.981, 21.302], [5.359, 1.455, 21.127], [10.597, 8.102, 22.905], [7.097, 8.1, 22.902], [6.924, 7.89, 20.841], [10.598, 6.849, 24.49], [5.347, 5.697, 24.907], [2.289, 8.218, 16.136], [10.598, 2.852, 22.904], [8.754, 1.462, 21.042], [3.598, 6.843, 24.481], [3.597, 8.096, 22.897], [10.599, 1.595, 24.486], [7.099, 0.127, 23.094], [7.098, 1.593, 24.49], [3.703, 2.733, 20.77], [1.936, 1.539, 20.804], [8.849, 0.445, 24.912], [1.847, 9.51, 23.384], [3.598, 1.593, 24.49], [10.765, 7.965, 20.758], [5.365, 3.971, 21.253], [8.847, 8.14, 24.858], [3.546, 7.898, 20.691], [5.347, 8.138, 24.855], [8.849, 2.887, 24.86], [5.347, 4.255, 23.387], [7.098, 5.375, 23.096], [8.848, 4.262, 23.39], [5.278, 6.873, 20.395], [9.01, 9.158, 21.09], [8.551, 5.609, 17.415], [1.85, 8.139, 24.856], [5.349, 9.509, 23.384], [1.965, 0.475, 17.401], [8.675, 0.07, 19.555], [1.85, 5.698, 24.914], [1.824, 9.286, 21.194], [7.092, 2.848, 22.909], [8.222, 6.559, 20.327], [4.432, 2.062, 15.941], [5.144, 5.548, 18.415], [3.411, 4.092, 19.235], [6.542, 2.3, 17.223], [6.889, 6.871, 13.054], [5.111, 9.208, 14.163], [2.278, 2.986, 17.391], [0.754, 5.883, 13.61], [10.607, -0.289, 16.109], [8.233, 6.304, 14.979], [7.027, 1.275, 19.263], [8.867, 3.988, 21.197], [9.557, 4.423, 14.57], [3.859, 1.428, 19.086], [2.876, 6.26, 14.69], [3.692, 10.166, 15.95], [6.997, 9.242, 19.4]]}, "run_times": ["melt and quench of 2 cells with the learned potential PET-MAD, 64 runs (161 atoms): 2,054 to 5,359 s each on 4 vCPUs (AMD EPYC, Intel Xeon).", "r²SCAN relaxation, 128 runs (161 atoms): 134 to 1,491 s each on 16 vCPUs (AMD EPYC, Intel Xeon).", "HSE06 single point, 4 runs (161 atoms): 350 to 534 s each on 16 vCPUs (AMD EPYC)."]}